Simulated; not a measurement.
{"formula": "CrFe2SnC", "space_group": "C2/m", "property": "Mössbauer parameters", "of": {"nucleus": "119Sn"}, "method": {"name": "r²SCAN", "program": "dft", "known_error": "In our tests its isomer shifts missed 27 measured ones by 0.12 mm/s on average, and its splittings were typically a quarter off, and too large for tin(II)."}, "notes": ["The parameters are for atoms at rest. Velocities are for the γ ray of 23.87 keV. The splitting has the sign of eQVzz, for the excited level's tabulated quadrupole moment Q of −132 mb (Stone, IAEA, INDC(NDS)-0833, 2021).", "The hyperfine field rests on the calculated magnetic order, leaves out its orbital and dipolar parts, and isn't given as a value. At Sb in Pd₂MnSb it was 15% too large (Phys. Rev. C 13, OSTI 7362589).", "The isomer shift is against CaSnO₃ or SnO₂, from the density at the nucleus by a straight line that is fitted to the measured shifts of 27 sites. How well it ranks similar crystals hasn't been tested.", "Spin–orbit coupling is left out, which can move the gradients at and beside Sn. In our tests it moved some heavy elements' by next to nothing, and Bi's in Bi₂Se₃ by over half.", "The gradients are those of the magnetic state, whose order, uneven filling of the orbitals or slight distortion can give a site a gradient or an asymmetry that the structure's symmetry forbids.", "The remaining notes are on the crystal's structure and ground state.", "r²SCAN puts the magnetic metals Cr, Fe and Co too low in energy beside many of their compounds, so one that has been made can seem unstable, most of all where that element is among its competing phases. r²SCAN puts grey tin, the reference for Sn, about 0.1 eV per atom too far below white tin, the metal (against the real difference in Mehl et al., arXiv:2010.07168). So a metal's formation energy can be about 0.1 eV too high for each Sn atom, as our fit to measured intermetallics also finds, with a wide scatter. That changes its energy above the hull only where elemental Sn is a competing phase.", "r²SCAN can give a metal moments that are too large, or that the real one lacks, and can choose the wrong order."], "values": {"sites": {"Sn": {"isomer_shift_mm_per_s": 1.6, "quadrupole_splitting_mm_per_s": 0.91, "Vzz_1e21_V_per_m2": -10.2, "asymmetry": 0.68, "Vzz_axis": "along b (towards a neighbouring Cr)", "contact_hyperfine_field_T": null}}}, "structure": {"cell": {"a": 5.719, "b": 5.438, "c": 4.095, "beta": 92.19}, "sites": [["Cr", "2a", 0, 0, 0], ["Fe", "4f", 0.25, 0.25, 0.5], ["Sn", "2b", 0, 0.5, 0], ["C", "2c", 0, 0, 0.5]], "relaxed_in": "r²SCAN", "starting_structure": "a calculated one from the Alexandria database"}, "ground_state": {"method": "r²SCAN", "program": "dft", "energy_above_hull_meV_per_atom": 130, "magnetic_order": "antiferromagnetic"}, "notes_on_the_results": {"notes": ["At Sn the calculation gives a contact hyperfine field of size 19.7 T.", "By Löwdin's projections, Sn's valence shell holds 1.43 s and 3.14 p electrons, of which the p orbital along the axis of Vzz holds 1.08 electrons, and the two across it 1.03 each on average. These counts move charge from anions to cations, so they compare only between sites with like neighbours, and to about 0.03 electron. In our tests an imbalance of under 0.2 electron followed the gradient poorly. In a few test crystals an s electron was worth about +3.6 mm/s of shift, and a p electron −0.4.", "The remaining notes are on the crystal's structure and ground state.", "The crystal's relaxation began in space group P4/mmm with 5 atoms in the primitive cell, and didn't keep that symmetry."]}, "run_times": {"this_property": ["r²SCAN single point with electric field gradients, 2 runs (10 atoms, spin-polarised): 1.9 min (1,584 k-points) and 2.0 min (3,150 k-points) on 16 vCPUs.", "r²SCAN single point (10 atoms, 700 k-points, spin-polarised): 37 s on 16 vCPUs (AMD EPYC).", "Together these used 73 vCPU-minutes."]}}